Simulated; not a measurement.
{"material": "amorphous SiO₂/largely crystalline HfO₂ with an oxide layer of 50% Ac and 50% Sn", "family": "dipole layers between amorphous silica and largely crystalline hafnia", "design": {"dopant": "Ac", "codopant": "Sn", "share": 50}, "added_cations_1e14_per_cm2": {"Ac": 3.63, "Sn": 3.63}, "method": "Learned potentials made this structure. NEP89 quenched the two films, and PET-MAD relaxed them, and then, with every mass set to 25 u, melted the middle of the stack at 5000 K, held it at 3200 K for 4.5 ps, cooled it to 1400 K in 9 ps and then to 100 K, and relaxed it. r²SCAN at 500 eV (PAW, Γ point, dipole correction) then relaxed it for up to 12 steps, towards 0.12 eV/Å. Atoms tagged 0 stayed where the potentials put them, and those tagged 2 moved as one body. The undoped stacks' and crystalline oxides' values were calculated beforehand in the DFT code, with the same PAW files. A threshold shift is the vacuum step of a blank, which is the same stack with a layer of HfO₂, less this stack's.", "check_against_measurements": "This method missed its check: for six elements, differences between mean shifts were 0.32 V off, where 0.25 was allowed and predicting no change gives 0.44. That supports a large change's direction, and not its size. The other quantities are unchecked. No measured shift was compared for Ac. No measured shift was compared for Sn.", "limits": "There is no silicon channel, gate metal or fixed charge, and the layer was put at the interface by hand. The potentials have no explicit long-range electrostatics. PET-MAD's energies favour large dipoles more than r²SCAN's do, so it probably exaggerates differences between layers. The slab's free faces can set its gap. The melt's height is fixed by an assumed volume for each oxide, which the added thickness mostly repeats.", "note": "This is one small glass. Its step scatters from glass to glass by 0.6 to 1.2 V, depending on the layer, so only the mean of many is a prediction. A state's shares are as the DFT code divides it among the atoms, and another division would give other shares.", "zero_of_the_shifts": "The blank only adds HfO₂ to HfO₂, which should shift nothing, yet its vacuum step lies 0.26 ± 0.05 V from that of the stack with no layer, for an unknown cause. So the zero of these shifts is unsure by about that much, and those from the blank were mostly more negative than the measured ones.", "threshold_shift_of_all_cells_V": {"mean": -0.503, "standard_error": 0.077, "cells": 111, "mean_from_the_stack_with_no_layer": -0.244}, "r2SCAN": {"vacuum_step_hafnia_less_silica_eV": -0.22, "slab_gap_eV": 1.06, "highest_filled_state_shares": {"Si": 0.0, "O": 0.96, "Hf": 0.04, "Sn": 0.0, "Ac": 0.0}, "lowest_empty_state_shares": {"Si": 0.02, "O": 0.55, "Hf": 0.01, "Sn": 0.41, "Ac": 0.01}, "threshold_shift_V": -1.755, "largest_force_left_eV_per_angstrom": 0.888, "dopants": {"Ac": {"effective_coordination_number": 5.96, "oxygen_bond_angstrom": 2.586, "share_of_its_oxygens_on_Si": 0.75, "share_of_its_oxygens_on_Hf": 0.4}, "Sn": {"effective_coordination_number": 5.1, "oxygen_bond_angstrom": 2.053, "share_of_its_oxygens_on_Si": 0.33, "share_of_its_oxygens_on_Hf": 0.6}}, "Si_O_Si_bridges": 36, "oxygens_on_one_Si": 26, "O_O_bonds": 0}, "structure_from_the_learned_potentials": {"cell_angstrom": [10.5, 10.5, 30.0], "elements": "Si Si O O O Si O Si Si O O Si O O Si O O O O O O Si O O Si Si Si Si O O O Si O O O O Si O Si O O O O O Si O O O Si O O Si O Si O O Si O O O Si O Si O O O O O Si O Si O O O O Hf O Hf O Hf O O Hf O Hf Hf O O Hf O O O Hf O Hf O Hf O O O Hf O Hf O Hf Hf O Hf O O O O O O O O O O O O Hf O O O O Hf Hf O O Hf O O O Hf Hf Hf O Hf O O Hf O O O O Sn Sn Ac O O O Sn O O O O O O O Ac Ac O Sn O O Ac", "tags": "0110110001000111101101101011110110011101111111001001001110100000110001002121111122221222211212122111112211122121112121212212121212222122211122111111111111111111111111", "positions_angstrom": [[5.265, 9.789, 6.431], [7.511, 5.802, 9.554], [1.056, 5.932, 10.736], [4.364, 3.748, 6.836], [8.748, 5.504, 10.609], [1.41, 6.494, 12.23], [2.082, 4.79, 7.486], [4.171, 7.804, 8.444], [0.012, 1.104, 7.158], [1.949, 8.302, 16.741], [4.382, 6.175, 8.163], [0.307, 8.926, 6.166], [2.952, 1.602, 7.641], [9.333, 1.473, 14.643], [10.259, 8.674, 11.284], [5.482, 3.087, 13.95], [5.773, 5.603, 12.927], [5.263, 8.869, 7.808], [10.342, 3.846, 11.66], [1.222, 9.058, 10.651], [6.665, 4.502, 8.956], [3.717, 8.446, 12.981], [1.759, 2.905, 9.411], [0.81, 10.486, 6.269], [9.893, 10.182, 19.385], [8.231, 9.89, 6.403], [3.846, 3.25, 20.276], [6.333, 6.938, 12.22], [1.174, 1.679, 13.365], [9.514, 9.826, 12.095], [0.596, 0.721, 8.656], [6.516, 2.654, 12.768], [0.536, 3.386, 15.352], [3.448, 6.298, 5.795], [4.139, 8.991, 5.505], [7.743, 7.355, 12.913], [2.782, 9.449, 10.583], [7.9, 2.239, 9.826], [2.056, 1.378, 8.974], [8.829, 10.467, 18.221], [9.37, 8.232, 9.993], [1.297, 5.325, 13.319], [6.519, 6.704, 10.562], [6.958, 1.078, 12.893], [10.28, 4.916, 10.502], [3.402, 9.752, 12.033], [1.498, 8.148, 5.375], [10.365, 4.466, 8.962], [0.432, 1.805, 14.815], [6.758, 9.815, 5.744], [2.825, 8.132, 7.586], [6.499, 3.0, 9.735], [8.307, 6.558, 8.255], [2.994, 7.885, 5.978], [3.758, 8.319, 9.916], [2.883, 0.421, 9.928], [8.052, 9.109, 17.236], [8.932, 0.849, 6.794], [2.817, 7.259, 12.311], [9.318, 9.075, 5.477], [3.603, 5.219, 7.056], [0.397, 2.699, 7.047], [4.455, 2.186, 7.442], [5.073, 0.924, 6.605], [5.896, 3.038, 11.275], [0.103, 7.505, 12.419], [5.297, 2.321, 8.841], [10.45, 8.149, 7.584], [1.056, 3.74, 8.156], [3.449, 3.85, 15.369], [9.045, 8.014, 8.414], [8.076, 9.159, 7.836], [2.104, 5.618, 24.565], [3.378, 1.726, 20.398], [9.099, 5.618, 24.562], [7.272, 6.172, 17.118], [9.14, 6.666, 20.678], [2.061, 5.258, 19.186], [7.911, 3.174, 18.856], [0.095, 7.585, 17.065], [9.093, 2.809, 24.621], [2.098, 0.368, 24.571], [0.35, 1.66, 24.199], [0.354, 0.406, 22.616], [7.164, 2.546, 20.542], [9.106, 9.497, 23.102], [9.104, 0.37, 24.573], [0.35, 3.133, 22.813], [3.852, 6.908, 24.197], [7.129, 10.395, 16.493], [3.641, 1.218, 15.199], [5.601, 8.058, 24.625], [7.459, 7.701, 20.074], [5.597, 0.368, 24.558], [0.36, 7.711, 20.562], [7.359, 0.401, 22.615], [2.102, 4.246, 23.094], [7.167, 4.828, 15.416], [9.211, 9.352, 20.688], [8.805, 3.82, 21.036], [5.489, 10.434, 18.14], [4.022, 9.635, 19.419], [9.097, 4.244, 23.096], [7.337, 5.654, 22.615], [9.274, 4.871, 19.361], [2.72, 10.075, 15.974], [3.631, 3.639, 18.651], [5.594, 4.248, 23.098], [2.104, 2.81, 24.622], [6.76, 8.925, 18.508], [2.102, 8.06, 24.623], [2.071, 9.272, 20.992], [3.051, 0.823, 17.749], [5.412, 3.55, 20.783], [7.356, 8.379, 22.813], [8.889, 5.032, 17.348], [5.597, 5.616, 24.576], [8.731, 7.763, 18.13], [3.839, 0.399, 22.61], [2.074, 6.741, 20.733], [5.602, 9.49, 23.094], [5.594, 2.808, 24.622], [0.356, 0.927, 19.704], [3.852, 8.375, 22.805], [0.509, 9.039, 18.91], [3.846, 1.659, 24.191], [3.81, 2.51, 16.864], [3.848, 3.122, 22.797], [5.27, 5.827, 16.705], [7.351, 6.908, 24.199], [0.354, 8.379, 22.803], [0.356, 5.656, 22.61], [7.344, 3.128, 22.803], [2.297, 0.341, 19.662], [0.354, 6.912, 24.193], [2.103, 9.496, 23.096], [3.856, 5.652, 22.614], [3.779, 7.97, 20.509], [0.384, 6.502, 18.853], [7.046, 6.024, 19.156], [7.347, 1.662, 24.194], [9.106, 8.058, 24.625], [0.116, 6.33, 15.495], [3.754, 6.841, 18.864], [2.245, 5.613, 17.147], [1.771, 5.094, 15.269], [5.174, 4.99, 14.755], [8.992, 5.347, 13.754], [5.297, 8.15, 12.688], [9.476, 9.052, 16.18], [3.218, 9.012, 14.369], [3.725, 7.152, 16.858], [6.375, 0.964, 19.665], [7.94, 3.434, 12.887], [4.446, 9.098, 16.802], [5.706, 8.119, 20.996], [3.519, 6.372, 14.897], [1.04, 0.71, 15.842], [0.525, 4.024, 19.154], [8.052, 2.279, 16.708], [7.94, 9.598, 14.156], [7.322, 7.894, 16.091], [3.312, 1.806, 13.189], [5.599, 1.925, 17.187], [2.688, 4.21, 20.877], [9.32, 1.756, 11.659]]}, "structure_after_r2SCAN": {"cell_angstrom": [10.5, 10.5, 30.0], "elements": "Si Si O O O Si O Si Si O O Si O O Si O O O O O O Si O O Si Si Si Si O O O Si O O O O Si O Si O O O O O Si O O O Si O O Si O Si O O Si O O O Si O Si O O O O O Si O Si O O O O Hf O Hf O Hf O O Hf O Hf Hf O O Hf O O O Hf O Hf O Hf O O O Hf O Hf O Hf Hf O Hf O O O O O O O O O O O O Hf O O O O Hf Hf O O Hf O O O Hf Hf Hf O Hf O O Hf O O O O Sn Sn Ac O O O Sn O O O O O O O Ac Ac O Sn O O Ac", "tags": "0110110001000111101101101011110110011101111111001001001110100000110001002121111122221222211212122111112211122121112121212212121212222122211122111111111111111111111111", "positions_angstrom": [[5.265, 9.789, 6.431], [7.544, 5.776, 9.544], [1.108, 5.766, 10.731], [4.364, 3.748, 6.836], [8.76, 5.452, 10.615], [1.508, 6.348, 12.198], [2.082, 4.79, 7.486], [4.171, 7.804, 8.444], [0.012, 1.104, 7.158], [2.068, 7.952, 16.714], [4.382, 6.175, 8.163], [0.307, 8.926, 6.166], [2.952, 1.602, 7.641], [9.637, 1.197, 14.281], [10.326, 8.55, 11.293], [5.243, 2.832, 13.548], [5.798, 5.437, 12.907], [5.263, 8.869, 7.808], [10.266, 3.732, 11.674], [1.266, 9.037, 10.683], [6.665, 4.502, 8.956], [3.794, 8.306, 12.898], [1.763, 2.905, 9.407], [0.81, 10.486, 6.269], [9.993, 9.805, 19.385], [8.231, 9.89, 6.403], [3.942, 2.839, 20.438], [6.389, 6.778, 12.213], [1.636, 1.688, 13.191], [9.548, 9.657, 12.132], [0.596, 0.721, 8.656], [6.508, 2.405, 12.525], [0.585, 3.21, 15.104], [3.448, 6.298, 5.795], [4.139, 8.991, 5.505], [7.802, 7.13, 12.919], [2.816, 9.465, 10.604], [7.93, 2.215, 9.681], [2.056, 1.378, 8.974], [8.931, 10.103, 18.228], [9.419, 8.174, 9.99], [1.416, 5.172, 13.282], [6.538, 6.642, 10.561], [6.9, 0.845, 12.647], [10.279, 4.821, 10.517], [3.473, 9.686, 12.064], [1.498, 8.148, 5.375], [10.365, 4.466, 8.962], [0.634, 1.65, 14.586], [6.758, 9.815, 5.744], [2.825, 8.132, 7.586], [6.539, 2.987, 9.632], [8.307, 6.558, 8.255], [2.994, 7.885, 5.978], [3.783, 8.35, 9.909], [2.86, 0.464, 9.997], [8.144, 8.812, 17.206], [8.932, 0.849, 6.794], [2.922, 7.11, 12.212], [9.318, 9.075, 5.477], [3.603, 5.219, 7.056], [0.397, 2.699, 7.047], [4.455, 2.186, 7.442], [5.073, 0.924, 6.605], [5.901, 2.979, 11.139], [0.215, 7.369, 12.395], [5.297, 2.321, 8.841], [10.45, 8.149, 7.584], [1.056, 3.74, 8.156], [3.485, 3.342, 15.302], [9.045, 8.014, 8.414], [8.076, 9.159, 7.836], [2.211, 5.118, 24.53], [3.545, 1.292, 20.37], [9.207, 5.118, 24.526], [7.363, 5.872, 17.128], [9.254, 6.238, 20.6], [2.135, 4.833, 19.185], [7.919, 2.826, 18.852], [0.148, 7.358, 17.069], [9.2, 2.308, 24.586], [2.206, -0.133, 24.536], [0.458, 1.159, 24.164], [0.462, -0.094, 22.58], [7.281, 2.122, 20.577], [9.213, 8.996, 23.066], [9.212, -0.131, 24.538], [0.457, 2.632, 22.778], [3.959, 6.407, 24.162], [7.201, 10.108, 16.506], [4.216, 0.693, 15.297], [5.708, 7.557, 24.589], [7.582, 7.364, 20.096], [5.704, -0.133, 24.522], [0.469, 7.271, 20.548], [7.466, -0.1, 22.58], [2.21, 3.745, 23.058], [7.128, 4.379, 15.357], [9.316, 8.92, 20.648], [8.951, 3.346, 20.975], [5.629, 10.084, 18.169], [4.093, 9.212, 19.348], [9.204, 3.743, 23.06], [7.445, 5.154, 22.58], [9.323, 4.466, 19.321], [2.89, 9.686, 15.976], [3.787, 3.306, 18.792], [5.702, 3.747, 23.062], [2.211, 2.309, 24.587], [6.865, 8.565, 18.479], [2.209, 7.56, 24.588], [2.171, 8.811, 20.945], [3.125, 0.494, 17.749], [5.526, 3.147, 20.826], [7.463, 7.878, 22.777], [8.882, 4.6, 17.255], [5.704, 5.115, 24.54], [8.816, 7.412, 18.087], [3.947, -0.102, 22.575], [2.167, 6.29, 20.712], [5.71, 8.989, 23.059], [5.701, 2.308, 24.587], [0.471, 0.535, 19.71], [3.96, 7.874, 22.769], [0.622, 8.684, 18.878], [3.954, 1.158, 24.156], [3.882, 2.221, 17.116], [3.956, 2.622, 22.761], [5.369, 5.543, 16.668], [7.458, 6.407, 24.164], [0.462, 7.878, 22.767], [0.463, 5.155, 22.575], [7.451, 2.628, 22.767], [2.411, -0.081, 19.699], [0.462, 6.411, 24.158], [2.21, 8.995, 23.06], [3.963, 5.151, 22.578], [3.877, 7.564, 20.507], [0.521, 6.144, 18.749], [7.131, 5.711, 19.116], [7.454, 1.161, 24.158], [9.214, 7.557, 24.59], [0.206, 6.051, 15.536], [3.823, 6.428, 18.861], [2.484, 5.073, 17.107], [1.809, 4.863, 15.247], [5.261, 4.815, 14.721], [9.071, 5.089, 13.7], [5.38, 8.012, 12.673], [9.574, 8.807, 16.15], [3.252, 8.694, 14.327], [3.811, 6.795, 16.905], [6.472, 0.554, 19.698], [7.864, 3.184, 12.872], [4.548, 8.727, 16.771], [5.801, 7.813, 20.942], [3.576, 5.988, 14.878], [1.484, 0.68, 15.571], [0.58, 3.637, 19.014], [8.123, 2.109, 16.682], [7.947, 9.346, 14.125], [7.437, 7.57, 16.033], [3.492, 1.803, 13.9], [5.669, 1.68, 17.301], [2.671, 3.728, 20.894], [9.295, 1.537, 11.496]]}, "run_times": ["melt and quench of 2 cells with the learned potential PET-MAD, 64 runs (166 atoms): 2,729 to 7,114 s each on 4 vCPUs (AMD EPYC, Intel Xeon).", "r²SCAN relaxation, 127 runs (166 atoms): 375 to 3,554 s each on 16 vCPUs (AMD EPYC, Intel Xeon).", "HSE06 single point, 3 runs (166 atoms): 745 to 1,917 s each on 16 vCPUs (AMD EPYC, Intel Xeon)."]}